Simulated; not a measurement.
{"formula": "Mg14CuGa", "space_group": "P-6m2", "property": "relaxed structure and formation energy", "method": {"name": "r²SCAN", "program": "dft", "known_error": "On alloys and other crystals with few anions or none in our tests, it missed measured formation enthalpies by 0.05 eV per atom and volumes by 1.5% on average. Its competing phases and elements may have used any of our builds. Put on one zero, their energies agreed within 0.13 meV per atom in nine of ten, but about one magnetic run in fifty ended in another state."}, "notes": ["A learned potential took the relaxation's first steps, and DFT finished it. No distortion of lower symmetry was looked for, except any that an order of spins or orbitals brings, so the crystal may be unstable against one.", "The hull is built from a list of measured and predicted phases of these elements, in the same method. Most of those were relaxed by a learned potential and then loosely by DFT, which in a few left the potential's cell as it was.", "In our tests the cohesive energies of 22 transition metals missed by 0.4 eV per atom on average, and a compound carries its elements' errors in proportion.", "The states at the Fermi level are averaged over about 0.1 eV.", "A label such as Mg1 counts that element's sites, in the structure's order.", "The formation energy is relative to hcp Mg, fcc Cu and α-Ga.", "The relaxed crystal is itself among the listed phases, one from the Materials Project."], "structure": {"cell": {"a": 6.221, "c": 9.986}, "sites": [["Mg", "2g", 0, 0, 0.2511], ["Mg", "3j", 0.8346, 0.1654, 0], ["Mg", "3k", 0.8331, 0.1669, 0.5], ["Mg", "6n", 0.4957, 0.5043, 0.2452], ["Cu", "1c", "1/3", "2/3", 0], ["Ga", "1d", "1/3", "2/3", 0.5]], "relaxed_in": "r²SCAN", "before_relaxation": {"source": "a calculated one from the Alexandria database", "space_group": "P-6m2", "cell": {"a": 6.237, "c": 10.126}, "sites": [["Mg", "2g", 0, 0, 0.2511], ["Mg", "3j", 0.8346, 0.1654, 0], ["Mg", "3k", 0.8333, 0.1667, 0.5], ["Mg", "6n", 0.4963, 0.5037, 0.2443], ["Cu", "1c", "1/3", "2/3", 0], ["Ga", "1d", "1/3", "2/3", 0.5]]}}, "values": {"formation_energy_eV_per_atom": 0.007, "energy_above_hull_meV_per_atom": 59, "cohesive_energy_eV_per_atom": 1.91, "band_gap_eV": 0.0, "states_at_fermi_level_per_eV_per_atom": 0.29, "unenhanced_sommerfeld_coefficient_mJ_per_K2_per_mol_of_atoms": 0.69, "density_g_per_cm3": 2.35, "volume_Å3_per_atom": 20.92, "magnetic_order": "none", "dimensions_of_bonding": 3, "is_polar": false, "nearest_neighbours_Å": {"Mg–Cu": 3.01, "Mg–Mg": 3.03, "Mg–Ga": 3.09}, "neighbours": {"Mg1": "12 Mg (3 at 3.07, 3 at 3.08 and 6 at 3.11 Å) [anticuboctahedron]", "Mg2": "10 Mg at 3.05 to 3.13 Å and 2 Cu at 3.11 Å [anticuboctahedron]", "Mg3": "10 Mg (2 at 3.07, 4 at 3.11 and 4 at 3.13 Å) and 2 Ga at 3.11 Å [anticuboctahedron]", "Mg4": "1 Cu at 3.01 Å, 10 Mg at 3.03 to 3.19 Å and 1 Ga at 3.09 Å [anticuboctahedron]", "Cu": "12 Mg (6 at 3.01 and 6 at 3.11 Å) [anticuboctahedron]", "Ga": "12 Mg (6 at 3.09 and 6 at 3.11 Å) [anticuboctahedron]"}, "lowest_mixture_of_other_formulas": [{"formula": "Mg", "share_of_atoms": 0.703}, {"formula": "Mg3Cu2Ga", "space_group": "Fd-3m", "share_of_atoms": 0.188, "formation_energy_eV_per_atom": -0.192, "structure_is_by_analogy": true}, {"formula": "Mg5Ga2", "space_group": "Ibam", "share_of_atoms": 0.109, "formation_energy_eV_per_atom": -0.142, "structure_is_from": "the Materials Project"}], "energy_above_that_mixture_meV_per_atom": 59}, "notes_on_the_results": {"notes": ["Another structure of this formula, one from the Materials Project in space group Amm2, lies 1 meV per atom above the crystal, which counts as a tie, and has nearly the same volume.", "No moments survive from a start with parallel spins."]}, "run_times": {"relaxation_and_ground_state": ["The learned potential PET-MAD, first guess at the structure, which DFT may not use (16 atoms): 10 s on 4 vCPUs (AMD EPYC).", "r²SCAN single point, 3 runs (16 atoms): from 20 s (144 k-points, light settings) to 43 s (144 k-points, spin-polarised, light settings) on 4 vCPUs (Intel Xeon), summing to 89 s.", "r²SCAN single point (16 atoms, 847 k-points): 24 s on 16 vCPUs (Intel Xeon).", "r²SCAN relaxation, 2 runs (16 atoms): 27 s (144 k-points, 7 steps) and 42 s (847 k-points, 4 steps) on 16 vCPUs (Intel Xeon).", "r²SCAN single point with band energies (16 atoms, 196 k-points, bands at 88 k-points): 27 s on 16 vCPUs (Intel Xeon).", "Together these used 39 vCPU-minutes."]}}